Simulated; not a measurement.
{"formula": "Zr3Cu4Zn2", "space_group": "P-3m1", "property": "electric field gradients and quadrupole couplings", "method": {"name": "r²SCAN", "program": "dft", "known_error": "In our tests on 74 crystals, 83 quadrupole couplings of various elements lay typically 10% from the measured ones, and within 25% four times in five, though small ones can be far off."}, "notes": ["The gradients are for atoms at rest. Vzz is the tensor's principal value of largest size. A coupling is the size of eQVzz/h, for the isotope's tabulated quadrupole moment Q (Stone, IAEA, INDC(NDS)-0833, 2021). A site's number counts its element's sites in the structure's order."], "caution": "Some of these results are doubtful; see the notes after them.", "values": {"sites": {"Zr1": {"Vzz_1e21_V_per_m2": 3.17, "asymmetry": 0.0, "isotope": "91Zr", "quadrupole_coupling_size_MHz": 13.5, "highest_NQR_line_MHz": 4.04}, "Zr2": {"Vzz_1e21_V_per_m2": -0.68, "asymmetry": 0.0, "isotope": "91Zr", "quadrupole_coupling_size_MHz": 2.9, "highest_NQR_line_MHz": 0.87}, "Cu1": {"Vzz_1e21_V_per_m2": -2.67, "asymmetry": 0.0, "Vzz_axis": "along c (along its bonds to Cu and Zr)", "isotope": "63Cu", "quadrupole_coupling_size_MHz": 14.2, "highest_NQR_line_MHz": 7.11}, "Cu2": {"Vzz_1e21_V_per_m2": -0.61, "asymmetry": 0.0, "Vzz_axis": "along c (along its bonds to Zn and Zr)", "isotope": "63Cu", "quadrupole_coupling_size_MHz": 3.23, "highest_NQR_line_MHz": 1.61}, "Zn": {"Vzz_1e21_V_per_m2": -2.26, "asymmetry": 0.0, "isotope": "67Zn", "quadrupole_coupling_size_MHz": 6.65, "highest_NQR_line_MHz": 2.0}}}, "structure": {"cell": {"a": 4.471, "c": 8.165}, "sites": [["Zr", "1a", 0, 0, 0], ["Zr", "2d", "1/3", "2/3", 0.3995], ["Cu", "2c", 0, 0, 0.345], ["Cu", "2d", "1/3", "2/3", 0.0743], ["Zn", "2d", "1/3", "2/3", 0.7711]], "relaxed_in": "r²SCAN", "starting_structure": "a calculated one from the Alexandria database"}, "ground_state": {"method": "r²SCAN", "program": "dft", "energy_above_hull_meV_per_atom": 84, "magnetic_order": "none"}, "notes_on_the_results": {"notes": ["By Löwdin's projections, Cu1's d orbitals hold 9.65 electrons, and dxy + dx²−y² − (dxz + dyz)/2 − dz² is −0.04, with z along the axis of Vzz; Cu2's d orbitals hold 9.69 electrons, and dxy + dx²−y² − (dxz + dyz)/2 − dz² is −0.01, with z along the axis of Vzz. These counts move charge from anions to cations, so they compare only between sites with like neighbours, and to about 0.03 electron. A positive imbalance makes Vzz more positive, but uneven p orbitals, which aren't counted, often outweigh it.", "At Zr1, Zr2 and Zn, a coarser mesh of k-points may change the gradient by up to a quarter, or by 0.04 × 10²¹ V/m² where it is small.", "The remaining notes are on the crystal's structure and ground state.", "Another structure of this formula, one from Alexandria in space group Cccm, lies 46 meV per atom below the crystal."]}, "run_times": {"this_property": ["r²SCAN single point with electric field gradients, 2 runs (9 atoms): 11 s (3,240 k-points) and 19 s (1,568 k-points) on 16 vCPUs.", "r²SCAN single point (9 atoms, 726 k-points): 45 s on 4 vCPUs (Intel Xeon).", "Together these used 11 vCPU-minutes."]}}